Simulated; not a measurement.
{"formula": "MnPd14Sn", "space_group": "P4/mmm", "property": "orbital make-up of the electronic states", "method": {"name": "r²SCAN, with Löwdin's projections of the states", "program": "our DFT code", "known_error": "In our tests on 61 crystals, our DFT code and VASP agreed within 0.05 eV on a centre and 1 point on a share nine times in ten, but another choice of orbitals often changes a share by 10 to 60% of itself, and typically moves a centre by 0.1 eV, or by 0.3 for an early metal's d and 0.7 for a metal's p."}, "notes": ["Our DFT code projects the states on free atoms' orbitals, made orthogonal by Löwdin's method, and our own script averages over energy, so counts and shares are approximate.", "A shell's centre is the mean energy of the middle 80% of its filled states, over all its element's atoms, and its marks are the means around their 10% and 90% points. Its count includes its share of the bonds, so a formally empty shell has one too.", "Energies are from the Fermi level, and states are counted down to −12 eV, or −17 for Sn 5s and Sn 5p. A shell may have gaps between its marks, so its centre is a mean and needn't be a level. Weight in a distant band can pull a mark far out, and the centre too.", "Densities of states are of both spins, and are converged to about 5%, except beside narrow peaks and in dips. Those at the Fermi level are averaged over about 0.1 eV, so beside a steep edge they take in its tail.", "The rest of the states lies in shells that aren't named, such as most elements' outer s, or in no orbital, as between the atoms. Most metals' empty p shells aren't projected on, so their neighbours' counts and shares take in part of that weight.", "These states are calculated without spin–orbit coupling, which would split Sn 5p.", "The remaining notes are on the crystal's structure and ground state.", "r²SCAN can give a metal moments that are too large, or that the real one lacks, and can choose the wrong order."], "caution": "The crystal's structure or ground state is in some doubt; see the notes after the results.", "values": {"filled_shells": {"Mn 3d": {"electrons_per_atom": 5.4, "centre_eV": -2.95, "lower_mark_eV": -4.7, "upper_mark_eV": -1.1}, "Pd 4d": {"electrons_per_atom": 9.3, "centre_eV": -2.55, "lower_mark_eV": -4.6, "upper_mark_eV": -0.6}, "Sn 5s": {"electrons_per_atom": 1.3, "centre_eV": -8.31, "lower_mark_eV": -9.4, "upper_mark_eV": -2.1}, "Sn 5p": {"electrons_per_atom": 2.5, "centre_eV": -4.34, "lower_mark_eV": -5.8, "upper_mark_eV": -1.4}}, "states_at_the_fermi_level_per_eV_per_atom": 1.0, "mean_states_per_eV_per_atom_in_ranges_from_the_fermi_level": {"−1.5 to 0 eV": 1.67, "−0.3 to 0 eV": 1.43, "0 to 0.3 eV": 0.7, "0 to 1.5 eV": 0.39}, "shares_at_the_fermi_level_percent": {"Pd 4d": 89, "Sn 5p": 2, "Mn 3d": 1, "Sn 5s": 1, "the rest": 8}, "states_at_the_fermi_level_per_eV_per_atom_of_its_element": {"Mn 3d": 0.1, "Pd 4d": 1.02, "Sn 5s": 0.096, "Sn 5p": 0.28}}, "structure": {"cell": {"a": 5.573, "c": 7.817}, "sites": [["Mn", "1a", 0, 0, 0], ["Pd", "1b", 0, 0, 0.5], ["Pd", "1d", 0.5, 0.5, 0.5], ["Pd", "2e", 0, 0.5, 0.5], ["Pd", "2f", 0, 0.5, 0], ["Pd", "8r", 0.2485, 0.2485, 0.2487], ["Sn", "1c", 0.5, 0.5, 0]], "relaxed_in": "r²SCAN", "starting_structure": "a calculated one from the Alexandria database"}, "ground_state": {"method": "r²SCAN", "program": "our DFT code", "energy_above_hull_meV_per_atom": 11, "magnetic_order": "ferromagnetic", "kind_of_order_is_decided_in_this_method": false}, "notes_on_the_results": {"notes": ["Within 1.5 eV of the Fermi level the density of states, per eV and atom and averaged over about 0.1 eV, is highest (2.11) at −1.45 eV. Within 1.5 eV of the Fermi level it is lowest (0.23) at the upper end of that range.", "The remaining notes are on the crystal's structure and ground state.", "The magnetic order is undecided, since the lowest states are too close to rank with confidence."]}, "run_times": {"this_property": ["Our DFT code, r²SCAN single point with density of states (16 atoms, 245 k-points, 1,296-point k-mesh for the density of states, spin-polarised): 2.0 min on 16 vCPUs (Intel Xeon)."]}}